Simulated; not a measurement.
{"formula": "BaAg2Zn3", "space_group": "Cmcm", "property": "plasma frequency and Fermi velocity", "method": {"name": "r²SCAN", "program": "The DFT code and BoltzTraP2 26.3.1", "known_error": "In our tests on 28 metals, its plasma frequencies missed the measured ones by 13% in the median and were mostly too high, most of all in the magnets Fe and FeSn, at 1.7 and 2.6 times the measured."}, "notes": ["BoltzTraP2 interpolated the bands from 2448 irreducible k-points. The sums over the Fermi surface are at 300 K, without spin–orbit coupling. The plasma frequency is Drude's, unscreened. All electrons are taken to have one mean free path λ, which isn't calculated. Correlations that make electrons heavier are left out."], "values": {"plasma_frequency_eV": 4.29, "rms_fermi_velocity_1e5_m_per_s": 5.65, "resistivity_times_mean_free_path_1e-16_ohm_m2": 16.5, "lowest_plasma_frequency_eV": 4.17, "highest_plasma_frequency_eV": 4.45, "resistivity_times_mean_free_path_along_best_axis_1e-16_ohm_m2": 15.3, "resistivity_times_mean_free_path_along_worst_axis_1e-16_ohm_m2": 18.3}, "structure": {"cell": {"a": 10.669, "b": 8.41, "c": 5.738}, "sites": [["Ba", "4c", 0, 0.1741, 0.25], ["Ag", "8e", 0.2941, 0, 0], ["Zn", "4c", 0, 0.5857, 0.25], ["Zn", "8g", 0.1841, 0.7759, 0.25]], "relaxed_in": "r²SCAN", "starting_structure": "a calculated one from the Alexandria database"}, "ground_state": {"method": "r²SCAN", "program": "dft", "energy_above_hull_meV_per_atom": 34, "magnetic_order": "none"}, "notes_on_the_results": {"notes": ["The plasma frequency is 4.45 eV along b, 4.24 along c and 4.17 along a, with a root mean square of 4.29.", "The resistivity times λ is 15.3 × 10⁻¹⁶ Ω m² along c, 16.0 along b and 18.3 along a, with a harmonic mean of 16.5."]}, "run_times": {"this_property": ["r²SCAN single point with band energies, 10 runs (12 atoms, 180 k-points): from 8 s (bands at 58 k-points) to 66 s (bands at 1,224 k-points) on 16 vCPUs (AMD EPYC), summing to 5.2 min.", "BoltzTraP2, band interpolation and Boltzmann transport, 5 runs (12 atoms, 6 bands): from 3 s (58 irreducible k-points) to 32 s (2,448 irreducible k-points) on 4 vCPUs, summing to 51 s.", "Together these used 87 vCPU-minutes."]}}